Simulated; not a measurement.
{"molecule": "ZrCp2Me2", "what": "The cross section and rate for the ionisation of bis(cyclopentadienyl)dimethylzirconium by electrons, with its polarisability, in the gas", "formula": "C12H16Zr", "ligands": {"Cp": "cyclopentadienyl", "Me": "methyl"}, "about": "Each species is calculated as one molecule in vacuum, in its lowest form found. Molecules are chosen to fill series, and some have never been made.", "series": ["The ions of MCp2Me2, in the gas", "The ions of ZrCpₙMe2, in the gas", "The ions of ZrCp₄₋ₙMeₙ, in the gas", "The ions of ZrCp2Meₙ, in the gas"], "method": {"structure": "The lowest form found of the neutral, a singlet, from starts that the learned potential OrbMol-v2 proposed. It was relaxed in ωB97X-D3(BJ), in PySCF.", "cross_section": "The binary-encounter-Bethe (BEB) model of Kim and Rudd (Phys. Rev. A 50, 3954), a formula with no fitted constant, on the binding and kinetic energies of Hartree–Fock orbitals from PySCF 2.15.1. Those are in def2-TZVP. The level with the largest share (64%) of the orbital that ωB97X-D3(BJ)'s ion lacks is moved to ωB97M-V's vertical ionisation energy, as is any that lies above that, and the others keep Hartree–Fock's energies, which are often too deep. The rates depend strongly on those levels, so they're rougher than the peak. It's the total over all the ions that a collision gives, but leaves out excitation followed by autoionisation. Orbitals of like energies are listed together. Atoms beyond Ne have that basis uncontracted, and SBKJC core potentials, after Huo and Kim (Chem. Phys. Lett. 319, 576). Ionisation from those cores is left out.", "on_G₀W₀'s_levels": "The same sum, on ωB97X-D3(BJ)'s orbitals in that basis, with their binding energies from PySCF's G₀W₀ (density-fitted, by analytic continuation), and with no level moved. Each estimates a band of the photoelectron spectrum, without spin–orbit coupling, though beyond about 20 eV a real band often breaks up into satellites. Levels that DFT puts deeper than 40 eV only keep DFT's energies, and are marked so. A level's make-up is Löwdin's, in the free atoms' orbitals.", "dipole_and_polarisability": "ωB97M-V without its VV10 term, in PySCF, with all electrons in x2c-TZVPPall and diffuse functions. The polarisability is the electronic part alone, from the dipole in small static fields."}, "checks_against_measurements": ["On 1 measured peak cross section of a transition metal's compound, BEB on Hartree–Fock's levels is off by 0.30 Å² (2.0%), but that is too few to judge. BEB on G₀W₀'s levels is off by 9.7%.", "The rates, and the cross sections away from the peak, aren't checked.", "On 23 measured first photoelectron bands of transition metals' compounds (mostly closed shells), G₀W₀ is off by a mean of 0.25 eV (2.6%) and at most 0.7 eV, which passes the limit of 5% that was set beforehand. Their deeper levels aren't checked.", "On 16 measured polarisabilities (of hydrides, halides, three metallocenes and OsO4), ωB97M-V is off by a mean of 0.31 Å³ (3.6%), which passes the limit of 6% that was set beforehand, as do its trends. It had no case like this one, so this counts as unchecked."], "vertical_ionisation_energy_eV": {"ωB97M-V": 8.58, "PBE0-D3(BJ)": 8.26, "r²SCAN-D4": 8.1, "B2GP-PLYP-D3(BJ)": 8.43}, "Hartree–Fock_orbitals_[binding_eV,kinetic_eV,electrons]": [[8.8, 31.0, 2], [9.2, 29.1, 2], [9.4, 30.1, 2], [9.6, 29.6, 2, "moved to the ionisation energy"], [9.8, 30.5, 4], [13.7, 26.2, 6], [13.9, 24.8, 2], [14.4, 27.0, 2], [14.6, 36.2, 8], [15.3, 28.4, 2], [15.3, 32.9, 8], [19.5, 26.1, 4], [20.4, 35.6, 8], [23.8, 32.5, 4], [26.5, 41.3, 8], [32.1, 39.1, 4], [40.8, 40.2, 6], [68.1, 27.7, 2], [305.5, 435.9, 24]], "BEB_cross_section_Å²": {"10 eV": 0.783, "12 eV": 2.81, "15 eV": 5.9, "20 eV": 12.7, "30 eV": 22.5, "50 eV": 30.5, "70 eV": 32.1, "100 eV": 31.1, "200 eV": 24.5, "500 eV": 14.3, "1000 eV": 8.63}, "its_peak": {"eV": 72, "Å²": 32.1}, "BEB_rate_coefficient_for_Maxwellian_electrons_m³_per_s": {"kT = 2 eV": {"value": 1.3e-15, "with_the_methods'_highest_and_lowest_ionisation_energies": [1.3e-15, 1.4e-15]}, "kT = 3 eV": {"value": 8.8e-15, "with_the_methods'_highest_and_lowest_ionisation_energies": [8.8e-15, 9.3e-15]}, "kT = 5 eV": {"value": 4.9e-14, "with_the_methods'_highest_and_lowest_ionisation_energies": [4.9e-14, 5.1e-14]}, "kT = 10 eV": {"value": 2.3e-13, "with_the_methods'_highest_and_lowest_ionisation_energies": [2.3e-13, 2.4e-13]}}, "on_G₀W₀'s_levels": {"G₀W₀_levels_[binding_eV,kinetic_eV,electrons,make-up]": [[8.7, 31.7, 6, "82% C 2p"], [9.0, 32.4, 2, "68% C 2p, 26% Zr 4d"], [9.1, 32.0, 2, "79% C 2p"], [9.4, 30.4, 2, "83% C 2p"], [12.7, 27.0, 6, "61% C 2p, 34% H 1s"], [13.0, 26.1, 2, "58% C 2p, 36% H 1s"], [13.2, 33.4, 4, "80% C 2p"], [13.2, 36.3, 6, "77% C 2p"], [13.7, 25.6, 2, "87% C 2p"], [13.8, 34.2, 8, "71% C 2p, 25% H 1s"], [17.6, 26.6, 4, "56% C 2p, 30% H 1s"], [18.1, 36.4, 8, "49% C 2p, 25% C 2s"], [20.6, 33.3, 4, "50% C 2s, 41% H 1s"], [22.6, 42.0, 8, "55% C 2s, 29% C 2p"], [27.0, 39.7, 4, "62% C 2s, 23% C 2p"], [35.6, 40.1, 6, "95% Zr 4p"], [59.9, 27.8, 2, "94% Zr 4s", "DFT's"], [279.6, 435.4, 24, "99% C 1s", "DFT's"]], "BEB_cross_section_Å²": {"10 eV": 1.14, "12 eV": 3.27, "15 eV": 7.64, "20 eV": 15.6, "30 eV": 26.8, "50 eV": 35.3, "70 eV": 36.7, "100 eV": 35.2, "200 eV": 27.5, "500 eV": 15.9, "1000 eV": 9.58}, "its_peak": {"eV": 70, "Å²": 36.7}, "BEB_rate_coefficient_for_Maxwellian_electrons_m³_per_s": {"kT = 2 eV": 1.6e-15, "kT = 3 eV": 1.1e-14, "kT = 5 eV": 6e-14, "kT = 10 eV": 2.8e-13}, "agreement": "Its first level, at 8.63 eV, is within 1% of ωB97M-V's vertical ionisation energy without its spin–orbit shift. Its peak is 14% above that on Hartree–Fock's levels, and its rate at kT = 3 eV is 24% above theirs."}, "in_ωB97M-V": {"dipole_moment_D": 2.05, "mean_polarisability_Å³": 25.0}, "atoms_in_ωB97X-D3(BJ)_Å": "Zr 0.000 0.000 0.000; C -1.222 -0.957 -1.995; C 0.074 -0.608 -2.448; C 0.202 0.798 -2.361; C -1.022 1.320 -1.859; C -1.904 0.233 -1.644; H -1.617 -1.969 -1.906; H 0.843 -1.304 -2.781; H 1.079 1.380 -2.644; H -1.251 2.371 -1.690; H -2.919 0.298 -1.255; C 0.762 2.284 0.672; C 0.261 1.691 1.855; C 1.108 0.605 2.190; C 2.142 0.535 1.227; C 1.925 1.566 0.280; H 0.340 3.148 0.161; H -0.631 1.997 2.399; H 0.970 -0.077 3.029; H 2.948 -0.196 1.205; H 2.554 1.783 -0.584; C 1.014 -2.019 0.104; H 1.205 -2.284 1.159; H 1.980 -2.080 -0.428; H 0.356 -2.796 -0.323; C -1.799 -0.503 1.274; H -2.338 -1.359 0.829; H -2.530 0.316 1.394; H -1.475 -0.802 2.286", "run_times": ["ωB97X-D3(BJ) relaxations of a neutral species, with its vibrations, and its single points in four functionals and with spin–orbit coupling, and its ions at that structure, its Hartree–Fock orbitals and its dipole in small fields, in PySCF (29 atoms): 2,250 s on 16 vCPUs (AMD EPYC).", "ωB97X-D3(BJ) single points of a neutral and its cation, with the neutral's Hartree–Fock orbitals and G0W0 levels, in PySCF (29 atoms): 644 s on 16 vCPUs (AMD EPYC)."]}